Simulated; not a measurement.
{"series": "exchange with a surface group, as the reaction changes (crystal: GaSb; face: (110); cover of the other sites: none; other atom's group: H; at a surface Ga atom)", "what_changes": "the reaction", "about": "These values are gathered from the members' own records, and the series may have further members that aren't given here. A pair of members is compared in the methods that have both. The methods disagree on it if two put it in opposite orders, each by more than any stated margin, and it's otherwise too close to tell if one is within that margin. Signs are counted likewise. A percentage is null where the mean size is within the margin. Agreement between methods doesn't show that they're right.", "quantities": [{"quantity": "the barrier from the lowest earlier minimum on the surface to the saddle, in eV", "methods_and_checks": ["Plane-wave PAW DFT on slabs in the DFT code, with no zero-point terms. A learned potential proposed the structures, r²SCAN+rVV10 converged them, and any other method is a single point on those. This sort of step hasn't been checked against measurements. Where 17 of our saddles' energies from the gas were set against experiments, mostly for small molecules on silicon and metals, r²SCAN+rVV10 was off by 0.38 eV on average (70% of their mean size), and too low in 16. On the same structures the error was 0.30 eV (55%) in rev-vdW-DF2, 0.28 eV (51%) in RPBE. RPBE has no dispersion term, so can put a state that dispersion binds, as it does a large adsorbed molecule, far too high. The methods' agreement is therefore also counted without it."], "members": [{"member": "AsH₂C(CH₃)₃(g) + CH₃* → AsHC(CH₃)₃* + CH₄(g)", "note": "Its own record lists a doubt. In its lowest product the fragment is on a neighbouring Ga atom, and the group's own site is bare, so the reaction energy includes any difference between those sites.", "r²SCAN+rVV10": 1.25, "HSE06-D3(BJ)": 1.32, "rev-vdW-DF2": 1.19, "RPBE": 1.3, "ωB97M-V": 1.52}, {"member": "AsH₂C(CH₃)₃(g) + Cl* → AsHC(CH₃)₃* + HCl(g)", "r²SCAN+rVV10": 1.24, "HSE06-D3(BJ)": 1.24, "rev-vdW-DF2": 1.06, "RPBE": 1.08, "ωB97M-V": 1.24}, {"member": "AsH₃(g) + CH₃* → AsH₂* + CH₄(g)", "r²SCAN+rVV10": 1.08, "HSE06-D3(BJ)": 1.12, "rev-vdW-DF2": 1.05, "RPBE": 1.16, "ωB97M-V": 1.34}, {"member": "AsH₃(g) + Cl* → AsH₂* + HCl(g)", "r²SCAN+rVV10": 0.84, "HSE06-D3(BJ)": 0.84, "rev-vdW-DF2": 0.72, "RPBE": 0.71, "ωB97M-V": 0.85}, {"member": "H₂(g) + CH₃* → H* + CH₄(g)", "r²SCAN+rVV10": 1.46, "HSE06-D3(BJ)": 1.53, "rev-vdW-DF2": 1.44, "RPBE": 1.56, "ωB97M-V": 1.83}, {"member": "H₂(g) + Cl* → H* + HCl(g)", "r²SCAN+rVV10": 0.93, "HSE06-D3(BJ)": 0.94, "rev-vdW-DF2": 0.94, "RPBE": 1.02, "ωB97M-V": 1.07}, {"member": "PH₃(g) + CH₃* → PH₂* + CH₄(g)", "r²SCAN+rVV10": 1.25, "HSE06-D3(BJ)": 1.3, "rev-vdW-DF2": 1.2, "RPBE": 1.3, "ωB97M-V": 1.5}, {"member": "PH₃(g) + Cl* → PH₂* + HCl(g)", "note": "Its own record lists a doubt. Its saddle is very loose, or another motion's.", "r²SCAN+rVV10": 1.19, "HSE06-D3(BJ)": 1.18, "rev-vdW-DF2": 1.06, "RPBE": 1.04, "ωB97M-V": 1.18}], "agreement": {"margin": 0.03, "all methods but RPBE": {"on_each_member's_sign": {"agree": 8, "disagree": 0}, "on_each_pair's_order": {"agree": 22, "disagree": 2, "too_close_to_tell": 4}}, "all methods": {"on_each_member's_sign": {"agree": 8, "disagree": 0}, "on_each_pair's_order": {"agree": 21, "disagree": 2, "too_close_to_tell": 5}}, "HSE06-D3(BJ) against r²SCAN+rVV10": {"on_each_member's_sign": {"agree": 8, "disagree": 0}, "on_each_pair's_order": {"agree": 25, "disagree": 0, "too_close_to_tell": 3}, "mean_difference": 0.0288, "mean_absolute_difference_as_percent_of_the_mean_size": 2.7, "mean_absolute_difference_in_changes_between_members_as_percent_of_their_mean_size": 16.8}, "rev-vdW-DF2 against r²SCAN+rVV10": {"on_each_member's_sign": {"agree": 8, "disagree": 0}, "on_each_pair's_order": {"agree": 22, "disagree": 0, "too_close_to_tell": 6}, "mean_difference": -0.0725, "mean_absolute_difference_as_percent_of_the_mean_size": 6.5, "mean_absolute_difference_in_changes_between_members_as_percent_of_their_mean_size": 33.2}, "ωB97M-V against r²SCAN+rVV10": {"on_each_member's_sign": {"agree": 8, "disagree": 0}, "on_each_pair's_order": {"agree": 23, "disagree": 2, "too_close_to_tell": 3}, "mean_difference": 0.161, "mean_absolute_difference_as_percent_of_the_mean_size": 14.2, "mean_absolute_difference_in_changes_between_members_as_percent_of_their_mean_size": 74.9}, "RPBE against r²SCAN+rVV10": {"on_each_member's_sign": {"agree": 8, "disagree": 0}, "on_each_pair's_order": {"agree": 22, "disagree": 2, "too_close_to_tell": 4}, "mean_difference": -0.00875, "mean_absolute_difference_as_percent_of_the_mean_size": 8.8, "mean_absolute_difference_in_changes_between_members_as_percent_of_their_mean_size": 56.2}}}, {"quantity": "the largest rise on the whole way from the reactants to the products, any desorption included, in eV", "methods_and_checks": ["Plane-wave PAW DFT on slabs in the DFT code, with no zero-point terms. A learned potential proposed the structures, r²SCAN+rVV10 converged them, and any other method is a single point on those. This sort of step hasn't been checked against measurements. Where 17 of our saddles' energies from the gas were set against experiments, mostly for small molecules on silicon and metals, r²SCAN+rVV10 was off by 0.38 eV on average (70% of their mean size), and too low in 16. On the same structures the error was 0.30 eV (55%) in rev-vdW-DF2, 0.28 eV (51%) in RPBE. RPBE has no dispersion term, so can put a state that dispersion binds, as it does a large adsorbed molecule, far too high. The methods' agreement is therefore also counted without it."], "members": [{"member": "AsH₂C(CH₃)₃(g) + CH₃* → AsHC(CH₃)₃* + CH₄(g)", "note": "Its own record lists a doubt. In its lowest product the fragment is on a neighbouring Ga atom, and the group's own site is bare, so the reaction energy includes any difference between those sites.", "r²SCAN+rVV10": 1.25, "HSE06-D3(BJ)": 1.32, "rev-vdW-DF2": 1.19, "RPBE": 1.3, "ωB97M-V": 1.52}, {"member": "AsH₂C(CH₃)₃(g) + Cl* → AsHC(CH₃)₃* + HCl(g)", "r²SCAN+rVV10": 1.67, "HSE06-D3(BJ)": 1.72, "rev-vdW-DF2": 1.38, "RPBE": 1.08, "ωB97M-V": 1.7}, {"member": "AsH₃(g) + CH₃* → AsH₂* + CH₄(g)", "r²SCAN+rVV10": 1.08, "HSE06-D3(BJ)": 1.12, "rev-vdW-DF2": 1.05, "RPBE": 1.16, "ωB97M-V": 1.34}, {"member": "AsH₃(g) + Cl* → AsH₂* + HCl(g)", "r²SCAN+rVV10": 1.35, "HSE06-D3(BJ)": 1.41, "rev-vdW-DF2": 1.12, "RPBE": 0.71, "ωB97M-V": 1.38}, {"member": "H₂(g) + CH₃* → H* + CH₄(g)", "r²SCAN+rVV10": 1.46, "HSE06-D3(BJ)": 1.53, "rev-vdW-DF2": 1.44, "RPBE": 1.62, "ωB97M-V": 1.83}, {"member": "H₂(g) + Cl* → H* + HCl(g)", "r²SCAN+rVV10": 1.25, "HSE06-D3(BJ)": 1.28, "rev-vdW-DF2": 1.21, "RPBE": 1.07, "ωB97M-V": 1.24}, {"member": "PH₃(g) + CH₃* → PH₂* + CH₄(g)", "r²SCAN+rVV10": 1.25, "HSE06-D3(BJ)": 1.3, "rev-vdW-DF2": 1.2, "RPBE": 1.3, "ωB97M-V": 1.5}, {"member": "PH₃(g) + Cl* → PH₂* + HCl(g)", "note": "Its own record lists a doubt.", "r²SCAN+rVV10": 1.73, "HSE06-D3(BJ)": 1.78, "rev-vdW-DF2": 1.5, "RPBE": 1.05, "ωB97M-V": 1.73}], "agreement": {"margin": 0.03, "all methods but RPBE": {"on_each_member's_sign": {"agree": 8, "disagree": 0}, "on_each_pair's_order": {"agree": 18, "disagree": 6, "too_close_to_tell": 4}}, "all methods": {"on_each_member's_sign": {"agree": 8, "disagree": 0}, "on_each_pair's_order": {"agree": 9, "disagree": 13, "too_close_to_tell": 6}}, "HSE06-D3(BJ) against r²SCAN+rVV10": {"on_each_member's_sign": {"agree": 8, "disagree": 0}, "on_each_pair's_order": {"agree": 25, "disagree": 0, "too_close_to_tell": 3}, "mean_difference": 0.0525, "mean_absolute_difference_as_percent_of_the_mean_size": 3.8, "mean_absolute_difference_in_changes_between_members_as_percent_of_their_mean_size": 6.2}, "rev-vdW-DF2 against r²SCAN+rVV10": {"on_each_member's_sign": {"agree": 8, "disagree": 0}, "on_each_pair's_order": {"agree": 21, "disagree": 4, "too_close_to_tell": 3}, "mean_difference": -0.119, "mean_absolute_difference_as_percent_of_the_mean_size": 8.6, "mean_absolute_difference_in_changes_between_members_as_percent_of_their_mean_size": 47.0}, "ωB97M-V against r²SCAN+rVV10": {"on_each_member's_sign": {"agree": 8, "disagree": 0}, "on_each_pair's_order": {"agree": 19, "disagree": 5, "too_close_to_tell": 4}, "mean_difference": 0.15, "mean_absolute_difference_as_percent_of_the_mean_size": 11.1, "mean_absolute_difference_in_changes_between_members_as_percent_of_their_mean_size": 66.7}, "RPBE against r²SCAN+rVV10": {"on_each_member's_sign": {"agree": 8, "disagree": 0}, "on_each_pair's_order": {"agree": 9, "disagree": 13, "too_close_to_tell": 6}, "mean_difference": -0.219, "mean_absolute_difference_as_percent_of_the_mean_size": 22.0, "mean_absolute_difference_in_changes_between_members_as_percent_of_their_mean_size": 157.6}}}, {"quantity": "the saddle's energy from the gas, in eV", "methods_and_checks": ["Plane-wave PAW DFT on slabs in the DFT code, with no zero-point terms. A learned potential proposed the structures, r²SCAN+rVV10 converged them, and any other method is a single point on those. This sort of step hasn't been checked against measurements. Where 17 of our saddles' energies from the gas were set against experiments, mostly for small molecules on silicon and metals, r²SCAN+rVV10 was off by 0.38 eV on average (70% of their mean size), and too low in 16. On the same structures the error was 0.30 eV (55%) in rev-vdW-DF2, 0.28 eV (51%) in RPBE. RPBE has no dispersion term, so can put a state that dispersion binds, as it does a large adsorbed molecule, far too high. The methods' agreement is therefore also counted without it."], "members": [{"member": "AsH₂C(CH₃)₃(g) + CH₃* → AsHC(CH₃)₃* + CH₄(g)", "note": "Its own record lists a doubt. In its lowest product the fragment is on a neighbouring Ga atom, and the group's own site is bare, so the reaction energy includes any difference between those sites.", "r²SCAN+rVV10": 0.21, "HSE06-D3(BJ)": -0.01, "rev-vdW-DF2": 0.37, "RPBE": 1.24, "ωB97M-V": 0.42}, {"member": "AsH₂C(CH₃)₃(g) + Cl* → AsHC(CH₃)₃* + HCl(g)", "r²SCAN+rVV10": 0.03, "HSE06-D3(BJ)": -0.24, "rev-vdW-DF2": 0.09, "RPBE": 0.87, "ωB97M-V": -0.03}, {"member": "AsH₃(g) + CH₃* → AsH₂* + CH₄(g)", "r²SCAN+rVV10": 0.39, "HSE06-D3(BJ)": 0.22, "rev-vdW-DF2": 0.54, "RPBE": 1.13, "ωB97M-V": 0.61}, {"member": "AsH₃(g) + Cl* → AsH₂* + HCl(g)", "r²SCAN+rVV10": 0.05, "HSE06-D3(BJ)": -0.17, "rev-vdW-DF2": 0.11, "RPBE": 0.59, "ωB97M-V": 0.01}, {"member": "H₂(g) + CH₃* → H* + CH₄(g)", "r²SCAN+rVV10": 1.38, "HSE06-D3(BJ)": 1.42, "rev-vdW-DF2": 1.38, "RPBE": 1.62, "ωB97M-V": 1.71}, {"member": "H₂(g) + Cl* → H* + HCl(g)", "r²SCAN+rVV10": 0.84, "HSE06-D3(BJ)": 0.81, "rev-vdW-DF2": 0.87, "RPBE": 1.07, "ωB97M-V": 0.93}, {"member": "PH₃(g) + CH₃* → PH₂* + CH₄(g)", "r²SCAN+rVV10": 0.39, "HSE06-D3(BJ)": 0.27, "rev-vdW-DF2": 0.52, "RPBE": 1.1, "ωB97M-V": 0.65}, {"member": "PH₃(g) + Cl* → PH₂* + HCl(g)", "note": "Its own record lists a doubt. Its saddle is very loose, or another motion's.", "r²SCAN+rVV10": 0.21, "HSE06-D3(BJ)": 0.03, "rev-vdW-DF2": 0.27, "RPBE": 0.74, "ωB97M-V": 0.2}], "agreement": {"margin": 0.03, "all methods but RPBE": {"on_each_member's_sign": {"agree": 4, "disagree": 2, "too_close_to_tell": 2}, "on_each_pair's_order": {"agree": 25, "disagree": 1, "too_close_to_tell": 2}}, "all methods": {"on_each_member's_sign": {"agree": 4, "disagree": 2, "too_close_to_tell": 2}, "on_each_pair's_order": {"agree": 19, "disagree": 7, "too_close_to_tell": 2}}, "HSE06-D3(BJ) against r²SCAN+rVV10": {"on_each_member's_sign": {"agree": 4, "disagree": 1, "too_close_to_tell": 3}, "on_each_pair's_order": {"agree": 25, "disagree": 0, "too_close_to_tell": 3}, "mean_difference": -0.146, "mean_absolute_difference_as_percent_of_the_mean_size": 35.7, "mean_absolute_difference_in_changes_between_members_as_percent_of_their_mean_size": 24.3}, "rev-vdW-DF2 against r²SCAN+rVV10": {"on_each_member's_sign": {"agree": 7, "disagree": 0, "too_close_to_tell": 1}, "on_each_pair's_order": {"agree": 25, "disagree": 0, "too_close_to_tell": 3}, "mean_difference": 0.0813, "mean_absolute_difference_as_percent_of_the_mean_size": 18.6, "mean_absolute_difference_in_changes_between_members_as_percent_of_their_mean_size": 13.7}, "ωB97M-V against r²SCAN+rVV10": {"on_each_member's_sign": {"agree": 6, "disagree": 0, "too_close_to_tell": 2}, "on_each_pair's_order": {"agree": 25, "disagree": 0, "too_close_to_tell": 3}, "mean_difference": 0.125, "mean_absolute_difference_as_percent_of_the_mean_size": 34.9, "mean_absolute_difference_in_changes_between_members_as_percent_of_their_mean_size": 35.7}, "RPBE against r²SCAN+rVV10": {"on_each_member's_sign": {"agree": 7, "disagree": 0, "too_close_to_tell": 1}, "on_each_pair's_order": {"agree": 19, "disagree": 5, "too_close_to_tell": 4}, "mean_difference": 0.608, "mean_absolute_difference_as_percent_of_the_mean_size": 138.9, "mean_absolute_difference_in_changes_between_members_as_percent_of_their_mean_size": 66.6}}}, {"quantity": "the adsorption energy, in eV", "methods_and_checks": ["Plane-wave PAW DFT on slabs in the DFT code, with no zero-point terms. A learned potential proposed the structures, r²SCAN+rVV10 converged them, and any other method is a single point on those. This sort of step hasn't been checked against measurements. Where 17 of our saddles' energies from the gas were set against experiments, mostly for small molecules on silicon and metals, r²SCAN+rVV10 was off by 0.38 eV on average (70% of their mean size), and too low in 16. On the same structures the error was 0.30 eV (55%) in rev-vdW-DF2, 0.28 eV (51%) in RPBE. RPBE has no dispersion term, so can put a state that dispersion binds, as it does a large adsorbed molecule, far too high. The methods' agreement is therefore also counted without it."], "members": [{"member": "AsH₂C(CH₃)₃(g) + CH₃* → AsHC(CH₃)₃* + CH₄(g)", "note": "Its own record lists a doubt. In its lowest product the fragment is on a neighbouring Ga atom, and the group's own site is bare, so the reaction energy includes any difference between those sites.", "r²SCAN+rVV10": -1.04, "HSE06-D3(BJ)": -1.33, "rev-vdW-DF2": -0.82, "RPBE": -0.06, "ωB97M-V": -1.1}, {"member": "AsH₂C(CH₃)₃(g) + Cl* → AsHC(CH₃)₃* + HCl(g)", "r²SCAN+rVV10": -1.2, "HSE06-D3(BJ)": -1.48, "rev-vdW-DF2": -0.96, "RPBE": -0.21, "ωB97M-V": -1.27}, {"member": "AsH₃(g) + CH₃* → AsH₂* + CH₄(g)", "r²SCAN+rVV10": -0.68, "HSE06-D3(BJ)": -0.9, "rev-vdW-DF2": -0.51, "RPBE": -0.03, "ωB97M-V": -0.73}, {"member": "AsH₃(g) + Cl* → AsH₂* + HCl(g)", "r²SCAN+rVV10": -0.8, "HSE06-D3(BJ)": -1.01, "rev-vdW-DF2": -0.61, "RPBE": -0.13, "ωB97M-V": -0.84}, {"member": "H₂(g) + CH₃* → H* + CH₄(g)", "r²SCAN+rVV10": -0.08, "HSE06-D3(BJ)": -0.11, "rev-vdW-DF2": -0.06, "RPBE": 0.06, "ωB97M-V": -0.12}, {"member": "H₂(g) + Cl* → H* + HCl(g)", "r²SCAN+rVV10": -0.09, "HSE06-D3(BJ)": -0.13, "rev-vdW-DF2": -0.07, "RPBE": 0.05, "ωB97M-V": -0.14}, {"member": "PH₃(g) + CH₃* → PH₂* + CH₄(g)", "r²SCAN+rVV10": -0.86, "HSE06-D3(BJ)": -1.03, "rev-vdW-DF2": -0.68, "RPBE": -0.2, "ωB97M-V": -0.86}, {"member": "PH₃(g) + Cl* → PH₂* + HCl(g)", "note": "Its own record lists a doubt.", "r²SCAN+rVV10": -0.98, "HSE06-D3(BJ)": -1.15, "rev-vdW-DF2": -0.79, "RPBE": -0.31, "ωB97M-V": -0.98}], "agreement": {"margin": 0.03, "all methods but RPBE": {"on_each_member's_sign": {"agree": 8, "disagree": 0}, "on_each_pair's_order": {"agree": 25, "disagree": 0, "too_close_to_tell": 3}}, "all methods": {"on_each_member's_sign": {"agree": 5, "disagree": 2, "too_close_to_tell": 1}, "on_each_pair's_order": {"agree": 20, "disagree": 4, "too_close_to_tell": 4}}, "HSE06-D3(BJ) against r²SCAN+rVV10": {"on_each_member's_sign": {"agree": 8, "disagree": 0}, "on_each_pair's_order": {"agree": 26, "disagree": 0, "too_close_to_tell": 2}, "mean_difference": -0.176, "mean_absolute_difference_as_percent_of_the_mean_size": 24.6, "mean_absolute_difference_in_changes_between_members_as_percent_of_their_mean_size": 23.7}, "rev-vdW-DF2 against r²SCAN+rVV10": {"on_each_member's_sign": {"agree": 8, "disagree": 0}, "on_each_pair's_order": {"agree": 26, "disagree": 0, "too_close_to_tell": 2}, "mean_difference": 0.154, "mean_absolute_difference_as_percent_of_the_mean_size": 21.5, "mean_absolute_difference_in_changes_between_members_as_percent_of_their_mean_size": 19.3}, "ωB97M-V against r²SCAN+rVV10": {"on_each_member's_sign": {"agree": 8, "disagree": 0}, "on_each_pair's_order": {"agree": 26, "disagree": 0, "too_close_to_tell": 2}, "mean_difference": -0.0387, "mean_absolute_difference_as_percent_of_the_mean_size": 5.4, "mean_absolute_difference_in_changes_between_members_as_percent_of_their_mean_size": 6.1}, "RPBE against r²SCAN+rVV10": {"on_each_member's_sign": {"agree": 5, "disagree": 2, "too_close_to_tell": 1}, "on_each_pair's_order": {"agree": 21, "disagree": 4, "too_close_to_tell": 3}, "mean_difference": 0.613, "mean_absolute_difference_as_percent_of_the_mean_size": 85.5, "mean_absolute_difference_in_changes_between_members_as_percent_of_their_mean_size": 75.4}}}, {"quantity": "the reaction energy, in eV", "methods_and_checks": ["Plane-wave PAW DFT on slabs in the DFT code, with no zero-point terms. A learned potential proposed the structures, r²SCAN+rVV10 converged them, and any other method is a single point on those. This sort of step hasn't been checked against measurements. Where 17 of our saddles' energies from the gas were set against experiments, mostly for small molecules on silicon and metals, r²SCAN+rVV10 was off by 0.38 eV on average (70% of their mean size), and too low in 16. On the same structures the error was 0.30 eV (55%) in rev-vdW-DF2, 0.28 eV (51%) in RPBE. RPBE has no dispersion term, so can put a state that dispersion binds, as it does a large adsorbed molecule, far too high. The methods' agreement is therefore also counted without it."], "members": [{"member": "AsH₂C(CH₃)₃(g) + CH₃* → AsHC(CH₃)₃* + CH₄(g)", "note": "Its own record lists a doubt. In its lowest product the fragment is on a neighbouring Ga atom, and the group's own site is bare, so the reaction energy includes any difference between those sites.", "r²SCAN+rVV10": -1.03, "HSE06-D3(BJ)": -1.23, "rev-vdW-DF2": -1.03, "RPBE": -0.66, "ωB97M-V": -1.01}, {"member": "AsH₂C(CH₃)₃(g) + Cl* → AsHC(CH₃)₃* + HCl(g)", "r²SCAN+rVV10": 0.46, "HSE06-D3(BJ)": 0.24, "rev-vdW-DF2": 0.42, "RPBE": 0.8, "ωB97M-V": 0.43}, {"member": "AsH₃(g) + CH₃* → AsH₂* + CH₄(g)", "r²SCAN+rVV10": -0.95, "HSE06-D3(BJ)": -1.07, "rev-vdW-DF2": -0.93, "RPBE": -0.87, "ωB97M-V": -0.9}, {"member": "AsH₃(g) + Cl* → AsH₂* + HCl(g)", "r²SCAN+rVV10": 0.55, "HSE06-D3(BJ)": 0.41, "rev-vdW-DF2": 0.51, "RPBE": 0.57, "ωB97M-V": 0.54}, {"member": "H₂(g) + CH₃* → H* + CH₄(g)", "r²SCAN+rVV10": -0.34, "HSE06-D3(BJ)": -0.32, "rev-vdW-DF2": -0.31, "RPBE": -0.52, "ωB97M-V": -0.34}, {"member": "H₂(g) + Cl* → H* + HCl(g)", "r²SCAN+rVV10": 1.16, "HSE06-D3(BJ)": 1.15, "rev-vdW-DF2": 1.14, "RPBE": 0.92, "ωB97M-V": 1.1}, {"member": "PH₃(g) + CH₃* → PH₂* + CH₄(g)", "r²SCAN+rVV10": -0.75, "HSE06-D3(BJ)": -0.84, "rev-vdW-DF2": -0.74, "RPBE": -0.69, "ωB97M-V": -0.69}, {"member": "PH₃(g) + Cl* → PH₂* + HCl(g)", "note": "Its own record lists a doubt.", "r²SCAN+rVV10": 0.74, "HSE06-D3(BJ)": 0.64, "rev-vdW-DF2": 0.71, "RPBE": 0.75, "ωB97M-V": 0.75}], "agreement": {"margin": 0.03, "all methods but RPBE": {"on_each_member's_sign": {"agree": 8, "disagree": 0}, "on_each_pair's_order": {"agree": 28, "disagree": 0}}, "all methods": {"on_each_member's_sign": {"agree": 8, "disagree": 0}, "on_each_pair's_order": {"agree": 24, "disagree": 3, "too_close_to_tell": 1}}, "HSE06-D3(BJ) against r²SCAN+rVV10": {"on_each_member's_sign": {"agree": 8, "disagree": 0}, "on_each_pair's_order": {"agree": 28, "disagree": 0}, "mean_difference": -0.108, "mean_absolute_difference_as_percent_of_the_mean_size": 15.1, "mean_absolute_difference_in_changes_between_members_as_percent_of_their_mean_size": 9.8}, "rev-vdW-DF2 against r²SCAN+rVV10": {"on_each_member's_sign": {"agree": 8, "disagree": 0}, "on_each_pair's_order": {"agree": 28, "disagree": 0}, "mean_difference": -0.00875, "mean_absolute_difference_as_percent_of_the_mean_size": 3.2, "mean_absolute_difference_in_changes_between_members_as_percent_of_their_mean_size": 3.3}, "ωB97M-V against r²SCAN+rVV10": {"on_each_member's_sign": {"agree": 8, "disagree": 0}, "on_each_pair's_order": {"agree": 28, "disagree": 0}, "mean_difference": 0.005, "mean_absolute_difference_as_percent_of_the_mean_size": 4.0, "mean_absolute_difference_in_changes_between_members_as_percent_of_their_mean_size": 4.7}, "RPBE against r²SCAN+rVV10": {"on_each_member's_sign": {"agree": 8, "disagree": 0}, "on_each_pair's_order": {"agree": 24, "disagree": 3, "too_close_to_tell": 1}, "mean_difference": 0.0575, "mean_absolute_difference_as_percent_of_the_mean_size": 21.7, "mean_absolute_difference_in_changes_between_members_as_percent_of_their_mean_size": 25.0}}}]}